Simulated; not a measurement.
{"material": "amorphous SiO₂/largely crystalline HfO₂ with an oxide layer of 75% Ti and 25% Eu", "family": "dipole layers between amorphous silica and largely crystalline hafnia", "design": {"dopant": "Eu", "codopant": "Ti", "share": 75}, "added_cations_1e14_per_cm2": {"Eu": 1.81, "Ti": 5.44}, "method": "Learned potentials made this structure. NEP89 quenched the two films, and PET-MAD relaxed them, and then, with every mass set to 25 u, melted the middle of the stack at 5000 K, held it at 3200 K for 4.5 ps, cooled it to 1400 K in 9 ps and then to 100 K, and relaxed it. r²SCAN in VASP at 420 eV (PAW, Γ point, dipole correction) then relaxed it for up to 12 steps, towards 0.12 eV/Å. Atoms tagged 0 stayed where the potentials put them, and those tagged 2 moved as one body. A threshold shift is the vacuum step of a blank, which is the same stack with a layer of HfO₂, less this stack's. The learned potential is poor for open 4f shells, so it melted Y in place of Eu, and only the DFT relaxation tells the two apart. There Eu is trivalent, with its 4f electrons held in the core, so their levels are left out of the gap. Our DFT code has no PAW file of Eu, Gd or Yb with 4f in the core, so VASP calculated these cells. The undoped ones are our DFT code's.", "check_against_measurements": "This method missed its check: for six elements, differences between mean shifts were 0.32 V off, where 0.25 was allowed and predicting no change gives 0.44. That supports a large change's direction, and not its size. The other quantities are unchecked. No measured shift was compared for Eu. Measured with Ti alone, in other stacks: about +0.25 V for 1 nm of its oxide (Maeng et al., Applied Physics Letters 96, 082905, 2010).", "limits": "There is no silicon channel, gate metal or fixed charge, and the layer was put at the interface by hand. The potentials have no explicit long-range electrostatics. PET-MAD's energies favour large dipoles more than r²SCAN's do, so it probably exaggerates differences between layers. The slab's free faces can set its gap. The melt's height is fixed by an assumed volume for each oxide, which the added thickness mostly repeats.", "note": "This is one small glass. Its step scatters from glass to glass by 0.6 to 1.2 V, depending on the layer, so only the mean of many is a prediction. A state's shares are of its weight inside VASP's PAW spheres, and another division would give other shares.", "zero_of_the_shifts": "The blank only adds HfO₂ to HfO₂, which should shift nothing, yet its vacuum step lies 0.26 ± 0.05 V from that of the stack with no layer, for an unknown cause. So the zero of these shifts is unsure by about that much, and those from the blank were mostly more negative than the measured ones. This layer's mean shift is negative from the blank and positive from the stack with no layer, so the calculation doesn't show which way it moves a threshold.", "threshold_shift_of_all_cells_V": {"mean": -0.197, "standard_error": 0.057, "cells": 125, "mean_from_the_stack_with_no_layer": 0.061}, "r2SCAN": {"vacuum_step_hafnia_less_silica_eV": -1.675, "slab_gap_eV": 3.254, "highest_filled_state_shares": {"O": 0.91, "Si": 0.0, "Hf": 0.03, "Ti": 0.03, "Eu": 0.03}, "lowest_empty_state_shares": {"O": 0.1, "Si": 0.01, "Hf": 0.02, "Ti": 0.85, "Eu": 0.02}, "threshold_shift_V": -0.147, "largest_force_left_eV_per_angstrom": 0.127, "dopants": {"Eu": {"effective_coordination_number": 5.38, "oxygen_bond_angstrom": 2.344, "share_of_its_oxygens_on_Si": 0.15, "share_of_its_oxygens_on_Hf": 0.85}, "Ti": {"effective_coordination_number": 4.97, "oxygen_bond_angstrom": 1.921, "share_of_its_oxygens_on_Si": 0.23, "share_of_its_oxygens_on_Hf": 0.73}}, "Si_O_Si_bridges": 44, "oxygens_on_one_Si": 8, "O_O_bonds": 0}, "structure_from_the_learned_potentials": {"cell_angstrom": [10.5, 10.5, 29.0], "elements": "O O Si O O O O O O Si Si Si Si O O Si O Si O O O Si Si O O Si O O Si O O O O Si O Si Si O O Si O O O O O O O O Si O O O Si O O O O Si Si Si Si O Si Si O O O O O Si O O Hf O O Hf O Hf Hf O O O Hf Hf O O Hf O Hf O Hf O O O Hf O Hf O O O O O Hf O O O O O O O O O O O O O O O O Hf O O Hf Hf O O O Hf O O Hf Hf O O O Hf O O Hf Hf O Hf Hf Hf Ti O O O O Eu O O O O O Ti O O Ti Ti O O Ti Eu O O Ti", "tags": "11001001010010001110111011101010100111100110100101100101011000010011101021212121212121112222221211111221222211121111211111121122221122221221212211111111111111111111111", "positions_angstrom": [[1.026, 2.424, 10.418], [4.382, 8.624, 9.845], [0.344, 5.976, 6.202], [9.718, 9.804, 5.391], [3.953, 3.901, 10.5], [4.152, 6.838, 7.889], [7.251, 0.693, 5.275], [10.071, 4.703, 10.396], [0.529, 8.757, 7.51], [6.015, 0.651, 10.923], [0.458, 9.596, 8.882], [3.5, 6.407, 6.462], [5.364, 5.86, 12.683], [6.832, 5.11, 6.752], [0.654, 3.058, 7.934], [5.507, 4.121, 6.621], [6.924, 10.446, 9.766], [9.867, 9.221, 11.516], [7.947, 5.595, 9.191], [6.113, 8.684, 7.895], [2.965, 2.148, 8.675], [4.31, 2.84, 9.304], [8.497, 5.014, 10.631], [4.323, 5.068, 6.005], [0.338, 7.856, 11.653], [1.633, 8.867, 11.402], [6.216, 6.468, 13.918], [5.189, 3.599, 8.129], [1.359, 2.018, 8.902], [5.562, 2.706, 5.749], [6.019, 4.358, 12.434], [8.28, 10.356, 7.478], [6.706, 1.599, 12.078], [6.818, 10.139, 8.162], [4.544, 0.043, 5.359], [3.251, 4.12, 11.963], [2.979, 2.318, 14.398], [5.35, 9.933, 11.81], [9.665, 9.401, 9.889], [5.759, 1.071, 5.912], [3.595, 9.379, 7.509], [5.336, 7.156, 11.694], [5.034, 1.625, 10.097], [9.48, 6.137, 7.132], [3.276, 2.744, 12.849], [8.721, 3.647, 7.482], [3.735, 7.748, 5.5], [1.747, 9.109, 9.789], [0.486, 8.895, 5.875], [7.826, 3.515, 10.805], [8.24, 5.758, 12.063], [1.92, 6.02, 6.68], [4.563, 8.34, 8.313], [1.76, 4.615, 11.68], [1.916, 9.595, 5.431], [3.831, 5.387, 12.814], [0.292, 7.362, 5.306], [4.578, 8.554, 11.416], [7.14, 3.165, 12.217], [8.717, 0.44, 6.007], [3.476, 9.358, 5.881], [0.119, 4.393, 5.724], [10.071, 3.192, 6.718], [0.507, 3.712, 11.253], [9.642, 1.796, 6.005], [0.574, 0.648, 8.506], [3.501, 0.834, 14.841], [0.72, 10.147, 11.98], [8.031, 3.384, 13.591], [8.234, 5.179, 7.619], [8.56, 9.471, 12.394], [5.866, 0.78, 7.508], [6.65, 5.888, 22.198], [10.338, 3.118, 12.582], [4.901, 7.002, 21.907], [8.304, 6.497, 19.094], [6.648, 4.515, 23.67], [1.721, 3.922, 19.687], [1.402, 3.225, 23.298], [3.54, 3.107, 19.533], [3.152, 4.516, 23.669], [6.511, 0.351, 20.096], [8.401, 8.475, 23.294], [3.088, 4.969, 16.408], [1.403, 9.73, 21.712], [7.36, 8.37, 19.59], [4.881, 1.522, 19.261], [6.204, 3.147, 19.494], [3.15, 5.888, 22.196], [3.15, 9.765, 23.67], [10.151, 0.642, 22.194], [10.151, 4.518, 23.671], [3.151, 2.075, 23.725], [6.651, 7.325, 23.723], [1.411, 10.222, 19.417], [1.402, 4.479, 21.714], [8.187, 9.912, 14.305], [10.26, 6.077, 19.997], [4.273, 6.544, 16.012], [7.597, 8.136, 15.113], [5.456, 8.545, 16.426], [8.399, 4.48, 21.715], [8.401, 3.224, 23.298], [4.767, 7.173, 18.843], [10.151, 2.076, 23.722], [3.15, 7.324, 23.721], [4.901, 1.753, 21.908], [10.151, 7.328, 23.722], [10.02, 8.996, 15.24], [2.422, 8.465, 19.12], [10.396, 8.658, 19.248], [8.399, 9.729, 21.71], [6.679, 5.798, 20.11], [9.476, 0.917, 14.576], [1.354, 2.108, 14.679], [1.48, 5.126, 15.221], [8.4, 7.004, 21.907], [2.947, 5.6, 20.058], [1.189, 0.47, 17.659], [8.468, 10.195, 19.265], [3.15, 0.61, 20.105], [1.481, 4.354, 17.755], [4.901, 0.003, 16.147], [6.65, 0.639, 22.198], [10.11, 0.5, 20.135], [10.422, 3.135, 19.895], [10.15, 9.768, 23.664], [1.402, 8.475, 23.294], [4.9, 9.726, 21.713], [1.402, 1.756, 21.907], [10.47, 5.057, 16.37], [8.5, 3.085, 19.793], [4.902, 4.477, 21.712], [6.652, 2.075, 23.724], [6.651, 9.766, 23.669], [4.901, 8.472, 23.297], [10.019, 6.776, 17.541], [8.4, 1.756, 21.907], [3.15, 0.639, 22.198], [4.873, 4.93, 19.51], [1.4, 7.005, 21.906], [5.43, 8.788, 19.792], [10.15, 5.89, 22.198], [4.902, 3.224, 23.296], [0.955, 7.238, 18.941], [8.359, 4.519, 18.407], [6.517, 0.224, 15.002], [9.258, 6.025, 14.968], [6.903, 4.925, 15.588], [1.246, 10.482, 15.634], [4.784, 9.957, 18.37], [2.16, 6.772, 17.393], [5.262, 1.678, 17.286], [3.071, 8.583, 12.073], [7.454, 6.863, 17.295], [10.0, 2.578, 14.276], [3.666, 3.4, 15.363], [4.87, 4.557, 17.6], [7.896, 5.32, 14.018], [6.181, 6.952, 15.887], [8.593, 9.429, 17.426], [9.545, 3.398, 15.846], [8.98, 8.009, 16.383], [6.761, 3.375, 17.085], [3.044, 9.324, 16.348], [8.21, 1.609, 18.525], [3.624, 7.926, 17.373]]}, "structure_after_r2SCAN": {"cell_angstrom": [10.5, 10.5, 29.0], "elements": "O O Si O O O O O O Si Si Si Si O O Si O Si O O O Si Si O O Si O O Si O O O O Si O Si Si O O Si O O O O O O O O Si O O O Si O O O O Si Si Si Si O Si Si O O O O O Si O O Hf O O Hf O Hf Hf O O O Hf Hf O O Hf O Hf O Hf O O O Hf O Hf O O O O O Hf O O O O O O O O O O O O O O O O Hf O O Hf Hf O O O Hf O O Hf Hf O O O Hf O O Hf Hf O Hf Hf Hf Ti O O O O Eu O O O O O Ti O O Ti Ti O O Ti Eu O O Ti", "tags": "11001001010010001110111011101010100111100110100101100101011000010011101021212121212121112222221211111221222211121111211111121122221122221221212211111111111111111111111", "positions_angstrom": [[1.119, 2.412, 10.39], [4.359, 8.642, 9.834], [0.344, 5.976, 6.202], [9.718, 9.804, 5.391], [3.892, 3.891, 10.393], [4.152, 6.838, 7.889], [7.251, 0.693, 5.275], [10.129, 4.67, 10.27], [0.529, 8.757, 7.51], [5.978, 0.605, 10.898], [0.458, 9.596, 8.882], [3.5, 6.407, 6.462], [5.39, 5.76, 12.533], [6.832, 5.11, 6.752], [0.654, 3.058, 7.934], [5.507, 4.121, 6.621], [6.917, 10.42, 9.763], [9.843, 9.076, 11.465], [7.942, 5.584, 9.181], [6.113, 8.684, 7.895], [2.985, 2.098, 8.576], [4.3, 2.799, 9.252], [8.558, 4.938, 10.549], [4.323, 5.068, 6.005], [0.336, 7.723, 11.539], [1.62, 8.772, 11.385], [6.279, 6.33, 13.749], [5.189, 3.599, 8.129], [1.39, 2.002, 8.86], [5.562, 2.706, 5.749], [6.024, 4.291, 12.153], [8.28, 10.356, 7.478], [6.713, 1.548, 12.014], [6.818, 10.139, 8.162], [4.544, 0.043, 5.359], [3.248, 4.067, 11.876], [3.032, 2.173, 14.206], [5.326, 9.889, 11.802], [9.659, 9.366, 9.858], [5.759, 1.071, 5.912], [3.595, 9.379, 7.509], [5.311, 7.094, 11.6], [5.002, 1.594, 10.082], [9.48, 6.137, 7.132], [3.286, 2.641, 12.67], [8.721, 3.647, 7.482], [3.735, 7.748, 5.5], [1.748, 9.134, 9.799], [0.486, 8.895, 5.875], [7.938, 3.419, 10.716], [8.318, 5.671, 11.987], [1.92, 6.02, 6.68], [4.563, 8.34, 8.313], [1.76, 4.614, 11.67], [1.916, 9.595, 5.431], [3.874, 5.281, 12.771], [0.292, 7.362, 5.306], [4.561, 8.509, 11.394], [7.161, 3.104, 12.093], [8.717, 0.44, 6.007], [3.476, 9.358, 5.881], [0.119, 4.393, 5.724], [10.071, 3.192, 6.718], [0.543, 3.702, 11.178], [9.642, 1.796, 6.005], [0.574, 0.648, 8.506], [3.58, 0.69, 14.598], [0.674, 9.991, 12.048], [7.997, 3.329, 13.494], [8.234, 5.179, 7.619], [8.499, 9.279, 12.287], [5.866, 0.78, 7.508], [6.821, 5.726, 21.898], [10.305, 3.121, 12.478], [5.072, 6.839, 21.607], [8.462, 6.368, 18.853], [6.819, 4.353, 23.37], [1.905, 3.727, 19.449], [1.573, 3.062, 22.998], [3.721, 2.941, 19.291], [3.323, 4.353, 23.369], [6.675, 0.198, 19.805], [8.572, 8.312, 22.994], [3.144, 4.832, 16.186], [1.574, 9.568, 21.411], [7.524, 8.233, 19.33], [5.03, 1.368, 19.014], [6.375, 3.0, 19.17], [3.32, 5.726, 21.896], [3.321, 9.603, 23.37], [10.322, 0.479, 21.894], [10.322, 4.356, 23.371], [3.322, 1.912, 23.425], [6.822, 7.162, 23.423], [1.555, 10.061, 19.145], [1.573, 4.317, 21.414], [8.225, 9.757, 14.18], [10.418, 5.909, 19.753], [4.334, 6.404, 15.775], [7.644, 7.956, 14.908], [5.534, 8.409, 16.232], [8.57, 4.317, 21.415], [8.572, 3.062, 22.998], [4.924, 7.027, 18.596], [10.322, 1.914, 23.422], [3.321, 7.162, 23.42], [5.072, 1.591, 21.608], [10.322, 7.165, 23.422], [10.05, 8.814, 14.93], [2.57, 8.316, 18.855], [10.54, 8.511, 19.016], [8.57, 9.567, 21.41], [6.846, 5.633, 19.822], [9.5, 0.785, 14.356], [1.404, 1.962, 14.484], [1.472, 4.896, 15.081], [8.571, 6.842, 21.606], [3.113, 5.426, 19.784], [1.307, 0.259, 17.383], [8.644, 10.032, 18.969], [3.286, 0.461, 19.826], [1.592, 4.184, 17.557], [4.944, -0.148, 15.945], [6.821, 0.476, 21.897], [10.277, 0.345, 19.854], [10.59, 2.97, 19.659], [10.321, 9.605, 23.364], [1.573, 8.312, 22.994], [5.071, 9.564, 21.413], [1.573, 1.594, 21.607], [10.509, 4.836, 16.289], [8.683, 2.939, 19.52], [5.073, 4.315, 21.412], [6.822, 1.912, 23.424], [6.822, 9.603, 23.369], [5.072, 8.31, 22.996], [10.152, 6.632, 17.341], [8.571, 1.593, 21.606], [3.321, 0.476, 21.898], [5.037, 4.768, 19.217], [1.571, 6.842, 21.605], [5.603, 8.635, 19.519], [10.321, 5.728, 21.898], [5.073, 3.061, 22.996], [1.114, 7.072, 18.709], [8.612, 4.382, 18.138], [6.579, 0.086, 14.864], [9.373, 5.92, 14.899], [6.99, 4.87, 15.441], [1.315, 10.269, 15.297], [4.884, 9.798, 18.139], [2.262, 6.6, 17.178], [5.322, 1.52, 17.049], [3.056, 8.498, 12.062], [7.575, 6.729, 17.111], [10.069, 2.45, 14.141], [3.704, 3.246, 15.18], [4.946, 4.417, 17.334], [8.003, 5.256, 13.889], [6.244, 6.781, 15.716], [8.755, 9.262, 17.153], [9.508, 3.233, 15.712], [9.094, 7.775, 16.109], [6.957, 3.132, 16.786], [3.142, 9.153, 16.088], [8.395, 1.46, 18.26], [3.747, 7.789, 17.155]]}, "run_times": ["melt and quench of 2 cells with the learned potential PET-MAD, 64 runs (167 atoms): 2,162 to 5,588 s each on 4 vCPUs (AMD EPYC, Intel Xeon).", "r²SCAN relaxation in VASP, 128 runs (167 atoms): 905 to 18,581 s each on 16 vCPUs (AMD EPYC, Intel Xeon).", "HSE06 single point in VASP, 4 runs (167 atoms): 1,545 to 2,309 s each on 16 vCPUs (AMD EPYC)."]}